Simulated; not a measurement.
{"material": "amorphous SiO₂/largely crystalline HfO₂ with an oxide layer of 50% Ge and 50% In", "family": "dipole layers between amorphous silica and largely crystalline hafnia", "design": {"dopant": "In", "codopant": "Ge", "share": 50}, "added_cations_1e14_per_cm2": {"Ge": 3.63, "In": 3.63}, "method": "Learned potentials made this structure. NEP89 quenched the two films, and PET-MAD relaxed them, and then, with every mass set to 25 u, melted the middle of the stack at 5000 K, held it at 3200 K for 4.5 ps, cooled it to 1400 K in 9 ps and then to 100 K, and relaxed it. r²SCAN at 500 eV (PAW, Γ point, dipole correction) then relaxed it for up to 12 steps, towards 0.12 eV/Å. Atoms tagged 0 stayed where the potentials put them, and those tagged 2 moved as one body. The undoped stacks' and crystalline oxides' values were calculated beforehand in the DFT code, with the same PAW files. A threshold shift is the vacuum step of a blank, which is the same stack with a layer of HfO₂, less this stack's.", "check_against_measurements": "This method missed its check: for six elements, differences between mean shifts were 0.32 V off, where 0.25 was allowed and predicting no change gives 0.44. That supports a large change's direction, and not its size. The other quantities are unchecked. No measured shift was compared for Ge. No measured shift was compared for In.", "limits": "There is no silicon channel, gate metal or fixed charge, and the layer was put at the interface by hand. The potentials have no explicit long-range electrostatics. PET-MAD's energies favour large dipoles more than r²SCAN's do, so it probably exaggerates differences between layers. The slab's free faces can set its gap. The melt's height is fixed by an assumed volume for each oxide, which the added thickness mostly repeats.", "note": "This is one small glass. Its step scatters from glass to glass by 0.6 to 1.2 V, depending on the layer, so only the mean of many is a prediction. A state's shares are as the DFT code divides it among the atoms, and another division would give other shares.", "zero_of_the_shifts": "The blank only adds HfO₂ to HfO₂, which should shift nothing, yet its vacuum step lies 0.26 ± 0.05 V from that of the stack with no layer, for an unknown cause. So the zero of these shifts is unsure by about that much, and those from the blank were mostly more negative than the measured ones. This layer's mean shift is negative from the blank and positive from the stack with no layer, so the calculation doesn't show which way it moves a threshold.", "threshold_shift_of_all_cells_V": {"mean": -0.031, "standard_error": 0.067, "cells": 126, "mean_from_the_stack_with_no_layer": 0.234}, "r2SCAN": {"vacuum_step_hafnia_less_silica_eV": -1.816, "slab_gap_eV": 3.232, "highest_filled_state_shares": {"O": 0.95, "Si": 0.0, "Hf": 0.05, "Ge": 0.0, "In": 0.0}, "lowest_empty_state_shares": {"O": 0.56, "Si": 0.02, "Hf": 0.05, "Ge": 0.03, "In": 0.33}, "threshold_shift_V": 0.126, "largest_force_left_eV_per_angstrom": 0.096, "dopants": {"Ge": {"effective_coordination_number": 3.99, "oxygen_bond_angstrom": 1.75, "share_of_its_oxygens_on_Si": 0.47, "share_of_its_oxygens_on_Hf": 0.27}, "In": {"effective_coordination_number": 4.8, "oxygen_bond_angstrom": 2.148, "share_of_its_oxygens_on_Si": 0.13, "share_of_its_oxygens_on_Hf": 0.67}}, "Si_O_Si_bridges": 40, "oxygens_on_one_Si": 16, "O_O_bonds": 0}, "structure_from_the_learned_potentials": {"cell_angstrom": [10.5, 10.5, 29.0], "elements": "O O O O O O O O O Si O O Si Si O Si Si Si O O O O O O O Si O O O O O Si O O O O O O O O O O Si Si Si O Si O O O Si O O O Si Si O O Si Si Si O Si O Si Si O O Si O Si Si O Hf O O O O O O O Hf Hf O O O Hf Hf O Hf O O O Hf Hf O Hf O O O Hf O O O O O O Hf O O O O Hf O O Hf O Hf Hf O O O O Hf O Hf O O O O O Hf O Hf Hf O Hf Hf O Hf O Hf O O Ge O O O In In O O O Ge O O O In O O O Ge In O O Ge", "tags": "1001000100101011101011011101100011011110001100100000001011101111101100002221211212211121211222111111121212112122211111221221121112222212212221221111111111111111111111", "positions_angstrom": [[6.535, 10.387, 10.191], [7.977, 2.748, 6.855], [0.426, 9.484, 7.437], [2.993, 9.136, 12.949], [2.584, 2.646, 5.727], [4.185, 0.449, 6.188], [9.515, 9.741, 5.25], [1.374, 5.734, 9.68], [2.039, 4.202, 7.753], [7.746, 1.691, 8.05], [0.51, 9.657, 12.059], [6.371, 1.012, 7.593], [3.201, 1.882, 9.072], [0.568, 9.525, 5.81], [5.532, 4.734, 13.739], [5.095, 4.366, 9.233], [1.266, 5.907, 11.269], [9.56, 9.828, 8.225], [4.601, 8.884, 10.822], [1.297, 8.131, 5.313], [8.343, 6.176, 10.151], [4.024, 0.63, 9.692], [8.597, 4.931, 5.613], [8.875, 8.178, 11.826], [7.629, 2.133, 9.617], [2.23, 3.128, 11.736], [0.085, 3.268, 6.225], [7.745, 6.073, 12.776], [5.23, 10.165, 13.206], [8.351, 9.051, 7.469], [9.152, 0.88, 8.055], [5.559, 10.349, 6.846], [0.541, 1.951, 16.919], [10.244, 5.83, 11.848], [2.138, 6.81, 7.489], [2.242, 2.556, 10.211], [9.797, 9.331, 9.716], [6.69, 1.937, 12.04], [2.26, 4.764, 11.838], [9.245, 4.48, 8.197], [2.243, 1.184, 7.879], [7.773, 6.522, 7.564], [8.802, 6.569, 11.648], [4.518, 8.904, 12.457], [9.147, 3.828, 6.689], [1.614, 5.299, 5.43], [2.835, 4.554, 16.31], [8.038, 7.598, 5.228], [1.598, 0.23, 5.477], [6.657, 4.666, 8.824], [1.607, 3.85, 6.235], [4.051, 5.562, 8.747], [10.165, 6.702, 6.593], [6.602, 9.758, 5.706], [7.39, 1.096, 10.87], [1.216, 6.734, 6.154], [0.875, 2.787, 12.55], [7.248, 9.832, 14.818], [5.081, 9.902, 9.644], [2.69, 1.112, 6.31], [8.268, 9.838, 16.054], [1.806, 7.381, 11.578], [9.586, 9.538, 11.297], [5.127, 4.246, 10.848], [1.532, 8.545, 12.659], [8.066, 5.465, 8.745], [4.385, 2.976, 8.664], [8.719, 0.387, 11.492], [8.619, 6.443, 6.191], [5.19, 9.317, 8.078], [2.451, 5.576, 8.501], [8.099, 9.102, 5.857], [5.537, 3.949, 21.955], [4.068, 7.449, 23.342], [2.772, 2.202, 23.718], [1.608, 5.702, 20.082], [5.214, 9.199, 23.768], [6.866, 5.592, 20.084], [1.699, 7.395, 18.008], [8.067, 3.95, 21.765], [9.727, 7.659, 18.684], [6.654, 5.699, 22.246], [1.403, 2.202, 22.243], [9.258, 0.611, 15.792], [2.23, 3.574, 15.177], [9.18, 2.158, 20.029], [1.404, 9.201, 22.24], [8.107, 3.878, 19.596], [10.465, 2.199, 23.769], [1.285, 7.398, 15.867], [1.583, 8.871, 20.192], [2.773, 9.204, 23.715], [2.771, 5.705, 23.716], [4.067, 0.449, 23.345], [7.705, 0.681, 19.423], [1.751, 2.398, 20.168], [3.052, 4.112, 19.663], [0.954, 7.909, 14.025], [10.412, 6.078, 16.455], [5.143, 7.482, 12.943], [5.304, 3.248, 12.486], [2.817, 7.451, 21.758], [9.723, 0.091, 18.828], [5.212, 5.698, 23.768], [9.952, 3.795, 18.302], [8.022, 5.702, 23.722], [6.722, 2.319, 20.194], [0.28, 5.735, 18.537], [0.287, 3.951, 21.956], [4.415, 7.38, 17.873], [0.288, 7.451, 21.955], [10.466, 9.201, 23.768], [9.318, 7.45, 23.348], [7.011, 7.421, 17.906], [1.928, 0.395, 18.602], [3.156, 7.371, 19.552], [5.442, 0.54, 18.66], [0.617, 9.171, 18.557], [4.066, 3.948, 23.346], [8.068, 0.45, 21.763], [9.31, 5.572, 19.888], [8.024, 2.202, 23.723], [8.069, 7.449, 21.764], [3.528, 0.643, 19.697], [4.43, 4.203, 16.698], [6.655, 2.201, 22.248], [4.143, 9.184, 19.59], [3.503, 2.532, 12.528], [1.248, 1.066, 14.469], [2.817, 0.451, 21.759], [5.539, 0.451, 21.956], [9.32, 0.449, 23.346], [0.289, 0.45, 21.952], [1.403, 5.702, 22.242], [0.308, 1.88, 18.908], [5.214, 2.2, 23.772], [6.655, 9.2, 22.245], [5.611, 9.06, 18.012], [5.541, 7.45, 21.955], [9.317, 3.95, 23.349], [8.023, 9.203, 23.721], [8.007, 7.232, 19.7], [2.815, 3.951, 21.761], [10.465, 5.701, 23.77], [6.223, 6.312, 13.631], [7.065, 9.184, 19.991], [2.075, 4.491, 17.798], [7.462, 10.072, 17.456], [8.947, 3.113, 16.494], [5.635, 5.873, 17.143], [7.549, 2.352, 17.864], [6.535, 6.725, 15.31], [7.64, 4.872, 17.18], [0.524, 0.508, 15.916], [9.203, 8.523, 16.002], [4.054, 2.533, 18.947], [1.143, 9.47, 16.497], [5.439, 2.242, 17.315], [4.194, 5.648, 19.742], [9.838, 3.464, 14.742], [5.533, 1.679, 15.307], [5.614, 10.469, 14.894], [8.382, 6.694, 16.325], [2.747, 6.079, 15.75], [4.879, 9.574, 16.212], [0.887, 2.809, 14.297]]}, "structure_after_r2SCAN": {"cell_angstrom": [10.5, 10.5, 29.0], "elements": "O O O O O O O O O Si O O Si Si O Si Si Si O O O O O O O Si O O O O O Si O O O O O O O O O O Si Si Si O Si O O O Si O O O Si Si O O Si Si Si O Si O Si Si O O Si O Si Si O Hf O O O O O O O Hf Hf O O O Hf Hf O Hf O O O Hf Hf O Hf O O O Hf O O O O O O Hf O O O O Hf O O Hf O Hf Hf O O O O Hf O Hf O O O O O Hf O Hf Hf O Hf Hf O Hf O Hf O O Ge O O O In In O O O Ge O O O In O O O Ge In O O Ge", "tags": "1001000100101011101011011101100011011110001100100000001011101111101100002221211212211121211222111111121212112122211111221221121112222212212221221111111111111111111111", "positions_angstrom": [[6.564, 10.36, 10.183], [7.977, 2.748, 6.855], [0.426, 9.484, 7.437], [3.027, 9.089, 12.905], [2.584, 2.646, 5.727], [4.185, 0.449, 6.188], [9.515, 9.741, 5.25], [1.371, 5.679, 9.681], [2.039, 4.202, 7.753], [7.746, 1.691, 8.05], [0.527, 9.569, 12.04], [6.371, 1.012, 7.593], [3.23, 1.869, 9.047], [0.568, 9.525, 5.81], [5.503, 4.657, 13.661], [5.092, 4.352, 9.201], [1.263, 5.848, 11.268], [9.56, 9.828, 8.225], [4.636, 8.833, 10.787], [1.297, 8.131, 5.313], [8.333, 6.156, 10.164], [4.06, 0.63, 9.691], [8.597, 4.931, 5.613], [8.856, 8.152, 11.824], [7.636, 2.121, 9.62], [2.233, 3.054, 11.708], [0.085, 3.268, 6.225], [7.76, 6.035, 12.81], [5.279, 10.108, 13.131], [8.351, 9.051, 7.469], [9.152, 0.88, 8.055], [5.559, 10.349, 6.846], [0.49, 1.619, 16.81], [10.242, 5.815, 11.851], [2.138, 6.81, 7.489], [2.266, 2.544, 10.171], [9.796, 9.3, 9.706], [6.721, 1.893, 12.04], [2.209, 4.683, 11.871], [9.245, 4.48, 8.197], [2.243, 1.184, 7.879], [7.773, 6.522, 7.564], [8.794, 6.543, 11.66], [4.549, 8.84, 12.416], [9.147, 3.828, 6.689], [1.614, 5.299, 5.43], [2.861, 4.286, 16.219], [8.038, 7.598, 5.228], [1.598, 0.23, 5.477], [6.657, 4.666, 8.824], [1.607, 3.85, 6.235], [4.051, 5.562, 8.747], [10.165, 6.702, 6.593], [6.602, 9.758, 5.706], [7.421, 1.067, 10.862], [1.216, 6.734, 6.154], [0.88, 2.618, 12.474], [7.249, 9.419, 14.719], [5.106, 9.89, 9.638], [2.69, 1.112, 6.31], [8.331, 9.462, 15.906], [1.858, 7.306, 11.551], [9.594, 9.495, 11.289], [5.1, 4.172, 10.81], [1.575, 8.475, 12.62], [8.066, 5.465, 8.745], [4.393, 2.967, 8.606], [8.749, 0.357, 11.49], [8.619, 6.443, 6.191], [5.19, 9.317, 8.078], [2.451, 5.576, 8.501], [8.099, 9.102, 5.857], [5.669, 3.695, 21.857], [4.2, 7.196, 23.245], [2.904, 1.949, 23.62], [1.754, 5.456, 19.981], [5.346, 8.945, 23.67], [6.967, 5.34, 20.015], [1.746, 7.137, 17.894], [8.199, 3.697, 21.667], [9.812, 7.425, 18.624], [6.786, 5.445, 22.148], [1.535, 1.948, 22.145], [9.3, 0.222, 15.559], [2.252, 3.271, 15.126], [9.293, 1.908, 19.952], [1.536, 8.947, 22.142], [8.191, 3.623, 19.479], [10.597, 1.945, 23.671], [1.226, 7.131, 15.778], [1.697, 8.612, 20.086], [2.905, 8.95, 23.617], [2.903, 5.451, 23.618], [4.199, 0.195, 23.247], [7.818, 0.412, 19.33], [1.862, 2.145, 20.065], [3.152, 3.845, 19.546], [1.015, 7.79, 13.971], [10.396, 5.76, 16.409], [5.163, 7.433, 12.962], [5.298, 3.169, 12.435], [2.949, 7.197, 21.66], [9.805, -0.164, 18.742], [5.344, 5.445, 23.67], [10.031, 3.527, 18.206], [8.154, 5.448, 23.624], [6.829, 2.076, 20.094], [0.362, 5.466, 18.454], [0.419, 3.698, 21.858], [4.418, 7.227, 17.711], [0.42, 7.198, 21.857], [10.598, 8.947, 23.67], [9.45, 7.197, 23.25], [7.032, 7.145, 17.878], [2.018, 0.143, 18.506], [3.233, 7.144, 19.409], [5.563, 0.288, 18.591], [0.696, 8.93, 18.466], [4.198, 3.694, 23.248], [8.2, 0.197, 21.666], [9.406, 5.315, 19.795], [8.156, 1.949, 23.625], [8.201, 7.196, 21.666], [3.621, 0.383, 19.6], [4.454, 3.946, 16.589], [6.787, 1.947, 22.15], [4.242, 8.937, 19.504], [3.5, 2.452, 12.5], [1.298, 0.813, 14.358], [2.949, 0.197, 21.661], [5.671, 0.197, 21.858], [9.452, 0.196, 23.249], [0.421, 0.197, 21.854], [1.534, 5.448, 22.144], [0.392, 1.636, 18.815], [5.346, 1.946, 23.675], [6.787, 8.946, 22.147], [5.679, 8.836, 17.879], [5.673, 7.196, 21.857], [9.449, 3.696, 23.252], [8.155, 8.949, 23.623], [8.101, 6.992, 19.617], [2.947, 3.697, 21.663], [10.596, 5.447, 23.672], [6.213, 6.227, 13.64], [7.183, 8.937, 19.921], [2.117, 4.19, 17.722], [7.563, 9.738, 17.325], [8.997, 2.817, 16.41], [5.61, 5.576, 17.284], [7.666, 2.01, 17.772], [6.51, 6.458, 15.353], [7.633, 4.549, 17.258], [0.545, 0.206, 15.766], [9.255, 8.132, 15.876], [4.145, 2.269, 18.829], [1.175, 9.204, 16.417], [5.554, 1.981, 17.23], [4.332, 5.372, 19.403], [9.86, 3.196, 14.661], [5.791, 1.495, 15.239], [5.725, 10.293, 14.81], [8.359, 6.34, 16.289], [2.68, 5.8, 15.658], [4.915, 9.487, 16.142], [0.913, 2.552, 14.211]]}, "run_times": ["melt and quench of 2 cells with the learned potential PET-MAD, 64 runs (166 atoms): 2,093 to 8,731 s each on 4 vCPUs (AMD EPYC, Intel Xeon).", "r²SCAN relaxation, 128 runs (166 atoms): 123 to 1,197 s each on 16 vCPUs (AMD EPYC, Intel Xeon).", "HSE06 single point, 4 runs (166 atoms): 577 to 977 s each on 16 vCPUs (AMD EPYC, Intel Xeon)."]}